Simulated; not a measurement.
{"formula": "RbCuF3", "space_group": "I4/mcm", "property": "a calculation that gave no result", "of": {"calculation": "magnetocrystalline anisotropy", "settings": {"functional": "r2SCAN", "self-consistent": true}}, "method": {"name": "magnetocrystalline anisotropy, for the crystal as relaxed in r²SCAN+U (U = 3 eV on Cu)", "program": "dft"}, "notes": ["The remaining notes are on the crystal's structure and ground state.", "In our tests on five chlorides and bromides, the gap in r²SCAN with a U was up to 1.5 eV too narrow. We have tested no fluoride, whose gap may be several eV too narrow.", "r²SCAN+U can choose the wrong magnetic order, or give one to a crystal that really has none."], "structure": {"cell": {"a": 5.99, "c": 7.91}, "sites": [["Rb", "4a", 0, 0, 0.25], ["Cu", "4d", 0, 0.5, 0], ["F", "4b", 0, 0.5, 0.25], ["F", "8h", 0.2221, 0.7221, 0]], "relaxed_in": "r²SCAN+U (U = 3 eV on Cu)", "starting_structure": "a calculated one from the Materials Project"}, "ground_state": {"method": "r²SCAN+U", "program": "dft", "energy_above_hull_meV_per_atom": 0, "magnetic_order": "antiferromagnetic"}, "notes_on_the_results": {"notes": ["The anisotropy is not settled, since letting the spins cant changes it by more than their canting explains, as where the runs fill the orbitals in different ways. The finest k-mesh has 32 points, with a smearing of 0.05 eV."]}, "run_times": {"this_calculation": ["r²SCAN single point with force-theorem magnetic anisotropy, stopped by an error (20 atoms, 32 k-points, spin-polarised): 21 s on 16 vCPUs (AMD EPYC).", "r²SCAN single point (20 atoms, 32 k-points, spin-polarised): 27 s on 4 vCPUs (AMD EPYC).", "pymatgen, Ewald sums of magnetic dipoles: 1 s on 4 vCPUs (Intel Xeon).", "r²SCAN+SOC single point, 4 runs (20 atoms, 32 k-points): 2.2 to 12 min each on 4 vCPUs (AMD EPYC), summing to 26 min.", "Together these used 1.9 vCPU-hours."]}}